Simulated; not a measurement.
{"material": "amorphous Zn₅₂Ga₄₈ oxide", "family": "amorphous oxide semiconductors", "design": {"base": "Zn", "second": "Ga", "second_percent": 48, "third": null, "third_percent": 0, "fourth": null, "fourth_percent": 0}, "nominal_atomic_percent": {"Ga": 21.43, "O": 55.36, "Zn": 23.21}, "method": "One cell of this glass, which learned potentials quenched from the melt and DFT then relaxed. One cell's values scatter about the glass's. Springs kept the hot anions from pairing. So fast a quench leaves more disorder than a real glass has, and the composition may really crystallise or unmix. VASP then calculated the cells in r²SCAN+rVV10 at one k-point, without spin. A cell counts as relaxed if no force is over 0.15 eV/Å. A learned potential proposes how the ions follow a strain or a field, and directions in which it slides are pinned. That can leave one cell's modulus a fifth too high. The moduli are Voigt's averages, an upper bound. Neighbours are counted within 1.32 times the cation's usual distance to its three nearest anions, and their means are over the cations. The mean bond length averages each kind of bond's median. The formation energy is from the elements' crystals and molecules, whose runs had their own cutoff and k-meshes, with no correction. The electrons' responses are plain r²SCAN's. The spectrum is of independent electrons on a finer mesh, with the empty bands raised by HSE06's shift. Tauc's line is fitted where α is 30,000 to 200,000 per cm, and no gap is given where it ends well below the cells' lowest transitions. The index is at 633 nm, from ε∞ in a finite field, with that spectrum's dispersion.", "check_against_measurements": {"summary": "Against measurements on dense films and bulk glasses of oxides and oxynitrides, this method's mean error, and its root-mean-square error in a change, were: density 1% low and 5% (45 cases); Young's modulus 18% low and 21% (29 cases); index 1% high and 3% (34 cases); dielectric constant κ 3% low and 37% (76 cases); Tauc gap 13% low and 23% (31 cases, and 1 with no value). Over amorphous materials of all sorts, they were 1% high and 2% for 50 bond lengths, and 1% high and 13% for 53 coordination numbers. No formation energy or thermal conductivity was compared.", "properties": {"density": {"bar": "met", "least_change_taken_as_resolved": "12%"}, "Young's modulus": {"bar": "missed, with an error in a change of 21% (23% among films), against a bar of 11% and 64% for predicting no change", "least_change_taken_as_resolved": "26%"}, "refractive index": {"bar": "missed, with an error in a change of 4.1% among films, against a bar of 3.5% and 19% for predicting no change", "least_change_taken_as_resolved": "7%"}, "dielectric constant κ": {"bar": "missed, with an error in a change of 37% (45% among films), against a bar of 15% and 90% for predicting no change", "least_change_taken_as_resolved": "57%"}, "mean bond length": {"bar": "missed, with an error in a change of 2.7% among films, against a bar of 2% and 22% for predicting no change", "least_change_taken_as_resolved": "4%"}, "mean coordination number": {"bar": "missed, with an error in a change of 13% (15% among films), against a bar of 10% and 69% for predicting no change", "least_change_taken_as_resolved": "17%"}}}, "atoms_in_the_cell": {"Ga": 22, "O": 57, "Zn": 24}, "density_g_per_cm3": 5.317, "youngs_modulus_gpa": 100.742, "mean_coordination": 4.348, "mean_bond_length_angstrom": 1.94, "formation_energy_ev_per_atom": -1.78, "bulk_modulus_gpa": 91.926, "shear_modulus_gpa": 38.237, "failures": [], "structure_from_the_learned_potential": {"cubic_cell_side_angstrom": 10.873, "positions_angstrom": {"Ga": [[0.938, 3.857, 8.785], [10.112, 10.582, 3.489], [10.207, 3.806, 5.208], [6.883, 0.541, 4.062], [9.642, 8.564, 8.163], [5.936, 1.625, 6.818], [3.232, 5.725, 7.998], [8.812, 4.927, 7.758], [4.452, 6.752, 10.456], [0.154, 7.827, 2.229], [3.198, 6.97, 2.06], [2.027, 8.959, 4.453], [6.152, 6.515, 2.424], [5.825, 1.917, 9.758], [0.11, 2.167, 1.624], [4.275, 10.017, 5.808], [0.896, 4.88, 0.945], [0.972, 7.202, 10.07], [7.488, 5.209, 5.01], [2.662, 9.713, 0.154], [4.754, 9.831, 8.552], [1.611, 7.995, 6.914]], "O": [[0.982, 3.948, 4.412], [4.808, 6.082, 1.248], [2.085, 5.5, 2.336], [4.338, 9.977, 1.195], [0.917, 9.04, 10.621], [2.512, 9.484, 6.337], [6.188, 1.999, 5.014], [5.952, 9.931, 4.754], [4.365, 7.325, 3.503], [8.808, 4.246, 4.078], [3.127, 10.315, 9.267], [9.87, 9.267, 2.232], [9.904, 3.872, 8.868], [1.601, 2.184, 9.171], [4.534, 0.43, 7.124], [5.399, 8.167, 9.708], [8.639, 0.178, 4.472], [3.854, 2.09, 2.985], [4.492, 2.134, 0.066], [10.046, 7.169, 9.301], [2.09, 7.162, 5.269], [8.012, 6.378, 1.397], [3.42, 10.176, 4.033], [4.71, 5.974, 6.862], [10.08, 3.904, 1.247], [1.942, 0.403, 0.984], [5.183, 8.772, 7.05], [9.767, 10.316, 8.715], [1.862, 8.302, 2.687], [7.796, 7.046, 5.201], [1.347, 5.195, 10.056], [5.535, 2.8, 8.165], [7.562, 5.816, 8.878], [2.162, 7.222, 8.456], [10.386, 6.662, 3.574], [1.655, 3.129, 1.283], [2.359, 1.609, 6.192], [7.378, 4.358, 6.648], [10.003, 5.274, 6.386], [0.029, 6.622, 0.86], [4.416, 5.333, 9.345], [7.84, 8.632, 7.701], [7.44, 0.68, 7.235], [3.638, 4.342, 4.632], [7.466, 2.197, 10.516], [0.327, 1.22, 3.17], [6.682, 0.736, 2.272], [6.468, 8.34, 2.23], [5.972, 0.016, 9.511], [6.188, 5.12, 3.692], [2.904, 7.589, 0.257], [7.921, 9.731, 0.089], [0.485, 9.994, 4.691], [10.35, 2.171, 6.015], [1.991, 4.518, 7.406], [10.67, 8.158, 6.701], [9.91, 1.23, 0.457]], "Zn": [[0.864, 0.906, 5.391], [6.963, 8.672, 5.892], [2.654, 3.654, 2.979], [9.162, 3.002, 10.411], [9.734, 7.046, 5.417], [5.872, 4.705, 7.974], [7.796, 10.432, 8.849], [2.591, 0.939, 7.972], [8.239, 8.481, 1.571], [1.229, 5.831, 4.181], [6.385, 7.375, 8.171], [8.915, 1.106, 6.295], [4.889, 1.109, 1.614], [8.665, 6.439, 10.441], [2.61, 1.976, 10.791], [7.959, 0.696, 0.797], [5.151, 3.303, 4.027], [5.987, 9.459, 0.288], [4.92, 9.232, 3.03], [9.222, 5.268, 2.483], [4.179, 6.181, 5.038], [2.507, 0.631, 2.83], [10.625, 10.522, 10.431], [2.401, 3.447, 5.837]]}}, "structure_relaxed_by_dft": {"cubic_cell_side_angstrom": 10.784, "positions_angstrom": {"Ga": [[0.857, 3.784, 8.681], [9.814, 10.364, 3.642], [10.064, 3.615, 5.144], [6.943, 0.595, 4.2], [9.5, 8.348, 8.016], [5.984, 1.698, 6.855], [3.17, 5.652, 7.957], [8.692, 4.783, 7.681], [4.378, 6.709, 10.355], [0.129, 7.788, 2.257], [3.144, 6.908, 2.044], [2.041, 8.972, 4.378], [6.103, 6.513, 2.378], [5.751, 1.841, 9.696], [0.425, 1.511, 1.562], [4.244, 10.051, 5.762], [0.753, 4.83, 0.911], [0.965, 7.157, 9.964], [7.412, 5.153, 4.972], [2.557, 9.607, 0.132], [4.633, 9.73, 8.485], [1.599, 7.962, 6.82]], "O": [[0.95, 3.821, 4.358], [4.733, 6.04, 1.233], [2.029, 5.427, 2.288], [4.14, 9.836, 1.227], [0.815, 9.045, 10.458], [2.487, 9.472, 6.29], [6.175, 2.043, 5.059], [5.898, 9.908, 4.705], [4.384, 7.276, 3.466], [8.677, 4.118, 4.023], [3.013, 10.256, 9.185], [9.673, 9.158, 2.266], [9.757, 3.66, 8.726], [1.581, 2.119, 9.072], [4.543, 0.502, 7.122], [5.318, 8.11, 9.595], [8.47, 10.561, 4.888], [4.085, 2.309, 2.873], [4.466, 2.206, 0.146], [9.96, 7.038, 9.2], [2.126, 7.119, 5.193], [7.861, 6.352, 1.444], [3.447, 10.17, 3.993], [4.718, 6.011, 6.898], [9.677, 4.348, 0.798], [1.922, 0.476, 1.076], [5.102, 8.755, 6.947], [9.696, 10.212, 8.275], [1.861, 8.271, 2.633], [7.714, 6.998, 5.102], [1.318, 5.11, 9.945], [5.414, 2.817, 8.189], [7.516, 5.668, 8.871], [2.149, 7.19, 8.37], [10.316, 6.532, 3.526], [1.427, 3.066, 1.319], [2.387, 1.536, 5.986], [7.213, 4.291, 6.59], [9.87, 5.137, 6.295], [0.061, 6.671, 0.83], [4.308, 5.219, 9.331], [7.696, 8.496, 7.62], [7.467, 0.89, 7.519], [3.569, 4.409, 4.645], [7.238, 2.237, 10.755], [10.5, 1.26, 3.207], [6.919, 0.916, 2.408], [6.387, 8.388, 2.053], [5.817, 10.753, 9.552], [6.141, 5.08, 3.626], [2.8, 7.526, 0.209], [7.95, 9.674, 10.74], [0.49, 9.917, 4.622], [10.245, 2.032, 6.02], [1.928, 4.473, 7.318], [10.567, 8.025, 6.566], [9.889, 1.203, 0.284]], "Zn": [[0.862, 1.028, 5.046], [7.045, 8.719, 5.746], [2.602, 3.62, 2.941], [9.011, 2.942, 10.379], [9.651, 6.898, 5.322], [5.858, 4.677, 8.098], [7.609, 10.194, 8.803], [2.528, 0.91, 7.798], [8.193, 8.315, 1.353], [1.243, 5.719, 4.178], [6.155, 7.271, 7.934], [9.174, 0.693, 6.747], [5.635, 2.135, 1.64], [8.802, 5.981, 10.454], [2.624, 2.131, 10.665], [8.053, 0.609, 0.868], [5.141, 3.416, 4.173], [5.864, 9.411, 0.327], [4.939, 9.152, 3.065], [9.057, 5.179, 2.482], [4.119, 6.25, 5.076], [3.413, 0.556, 2.382], [10.454, 10.463, 10.012], [2.391, 3.393, 5.796]]}}, "run_times": ["melt and quench on the learned potential PET-MAD-S 1.6 (with VASP's single points, to correct its pressure), 6 runs (101 to 103 atoms): 2,938 to 3,716 s each on 16 vCPUs (AMD EPYC).", "r²SCAN+rVV10 relaxation in VASP, 6 runs (101 to 103 atoms): 980 to 3,041 s each on 16 vCPUs (AMD EPYC, Intel Xeon).", "r²SCAN response to a field in VASP, 4 runs (101 to 103 atoms): 1,327 to 4,404 s each on 16 vCPUs (AMD EPYC, Intel Xeon).", "r²SCAN+rVV10 force constants in VASP, 4 runs (101 to 103 atoms): 1,152 to 1,774 s each on 16 vCPUs (AMD EPYC, Intel Xeon).", "r²SCAN+rVV10 elastic constants in VASP, 6 runs (101 to 103 atoms): 1,941 to 2,948 s each on 16 vCPUs (AMD EPYC, Intel Xeon).", "HSE06 levels in VASP, 4 runs (101 to 103 atoms): 428 to 628 s each on 16 vCPUs (AMD EPYC).", "r²SCAN optical spectrum in VASP, 4 runs (101 to 103 atoms): 2,360 to 2,475 s each on 16 vCPUs (AMD EPYC)."]}